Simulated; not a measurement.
{"series": "GaN with n In on cation sites, in a cell of 48 formula units, as a film at -2% strain", "what_changes": "the number n", "about": "These values are gathered from the members' own records, and the series may have further members that aren't given here. A pair of members is compared in the methods that have both. The methods disagree on it if two put it in opposite orders, each by more than any stated margin, and it's otherwise too close to tell if one is within that margin. Signs are counted likewise. A percentage is null where the mean size is within the margin. Agreement between methods doesn't show that they're right.", "quantities": [{"quantity": "the wurtzite phase's gap, in eV", "methods_and_checks": ["DFT, from structures that the learned potential PET-MAD proposed. Each semilocal functional has its own relaxations, and any other method is a single point on those of r²SCAN+rVV10. A film is a bulk cell, strained from its own composition's stress-free wurtzite phase. The gap counts a defect's level. The nearest checks against measurements follow. The HSE06 gap, against AlScN, AlBN, AlYN and ZnMgO films: 12% off on 13 values (mark 10%); the changes are 39% off; 7 of 8 go the right way. This missed our marks."], "members": [{"member": "n = 0 (Ga48N48)", "r²SCAN+rVV10": 2.44, "r²SCAN": 2.43, "PBEsol": 1.95, "LDA": 2.18, "HSE06": 3.35, "G₀W₀@r²SCAN": 3.72}, {"member": "n = 4 (Ga44In4N48)", "r²SCAN+rVV10": 2.1, "r²SCAN": 2.1, "PBEsol": 1.64, "LDA": 1.85, "HSE06": 3.0}, {"member": "n = 8 (Ga40In8N48)", "r²SCAN+rVV10": 1.81, "r²SCAN": 1.81, "PBEsol": 1.37, "LDA": 1.57, "HSE06": 2.68}, {"member": "n = 16 (Ga32In16N48)", "r²SCAN+rVV10": 1.31, "r²SCAN": 1.32, "PBEsol": 0.91, "LDA": 1.08, "HSE06": 2.14}], "agreement": {"margin": 0.03, "all methods": {"on_each_member's_sign": {"agree": 4, "disagree": 0}, "on_each_pair's_order": {"agree": 6, "disagree": 0}}, "r²SCAN against r²SCAN+rVV10": {"on_each_member's_sign": {"agree": 4, "disagree": 0}, "on_each_pair's_order": {"agree": 6, "disagree": 0}, "mean_difference": 0.0, "mean_absolute_difference_as_percent_of_the_mean_size": 0.3, "mean_absolute_difference_in_changes_between_members_as_percent_of_their_mean_size": 1.6}, "PBEsol against r²SCAN+rVV10": {"on_each_member's_sign": {"agree": 4, "disagree": 0}, "on_each_pair's_order": {"agree": 6, "disagree": 0}, "mean_difference": -0.448, "mean_absolute_difference_as_percent_of_the_mean_size": 23.4, "mean_absolute_difference_in_changes_between_members_as_percent_of_their_mean_size": 7.9}, "LDA against r²SCAN+rVV10": {"on_each_member's_sign": {"agree": 4, "disagree": 0}, "on_each_pair's_order": {"agree": 6, "disagree": 0}, "mean_difference": -0.245, "mean_absolute_difference_as_percent_of_the_mean_size": 12.8, "mean_absolute_difference_in_changes_between_members_as_percent_of_their_mean_size": 2.7}, "HSE06 against r²SCAN+rVV10": {"on_each_member's_sign": {"agree": 4, "disagree": 0}, "on_each_pair's_order": {"agree": 6, "disagree": 0}, "mean_difference": 0.878, "mean_absolute_difference_as_percent_of_the_mean_size": 45.8, "mean_absolute_difference_in_changes_between_members_as_percent_of_their_mean_size": 7.3}}}, {"quantity": "the barrier to uniform reversal by the layered hexagonal structure, in meV per formula unit", "methods_and_checks": ["DFT, from structures that the learned potential PET-MAD proposed. Each semilocal functional has its own relaxations, and any other method is a single point on those of r²SCAN+rVV10. A film is a bulk cell, strained from its own composition's stress-free wurtzite phase. A barrier is its top over the starting state, so it leaves out the larger climb from any lower structure on the way. Barriers have no measured values. The nearest checks against measurements follow, for r²SCAN+rVV10. The steepest slope of a uniform reversal's energy against its polarisation, in stress-free cells, against alloy films' coercive fields: 4.0 times as large on 9 values (mark 50%). This missed our marks. In clamped AlScN it's 6 times. Films switch by nuclei and moving walls. That slope's relative changes, against those of coercive fields: the changes are 39% off; 12 of 14 go the right way. This met our marks."], "members": [{"member": "n = 0 (Ga48N48)", "r²SCAN+rVV10": 705.4, "r²SCAN": 683.9, "PBEsol": 672.4, "LDA": 710.8, "HSE06": 693.9, "RPA@r²SCAN": 721.7}, {"member": "n = 4 (Ga44In4N48)", "r²SCAN+rVV10": 666.5, "r²SCAN": 642.6, "PBEsol": 629.2, "LDA": 666.0, "HSE06": 652.0}, {"member": "n = 8 (Ga40In8N48)", "r²SCAN+rVV10": 646.5, "r²SCAN": 621.3, "PBEsol": 611.6, "LDA": 648.0, "HSE06": 632.4}, {"member": "n = 16 (Ga32In16N48)", "r²SCAN+rVV10": 610.9, "r²SCAN": 586.9, "PBEsol": 578.4, "LDA": 613.7, "HSE06": 596.4}], "agreement": {"margin": 2.0, "all methods": {"on_each_member's_sign": {"agree": 4, "disagree": 0}, "on_each_pair's_order": {"agree": 6, "disagree": 0}}, "r²SCAN against r²SCAN+rVV10": {"on_each_member's_sign": {"agree": 4, "disagree": 0}, "on_each_pair's_order": {"agree": 6, "disagree": 0}, "mean_difference": -23.7, "mean_absolute_difference_as_percent_of_the_mean_size": 3.6, "mean_absolute_difference_in_changes_between_members_as_percent_of_their_mean_size": 3.7}, "PBEsol against r²SCAN+rVV10": {"on_each_member's_sign": {"agree": 4, "disagree": 0}, "on_each_pair's_order": {"agree": 6, "disagree": 0}, "mean_difference": -34.4, "mean_absolute_difference_as_percent_of_the_mean_size": 5.2, "mean_absolute_difference_in_changes_between_members_as_percent_of_their_mean_size": 5.4}, "LDA against r²SCAN+rVV10": {"on_each_member's_sign": {"agree": 4, "disagree": 0}, "on_each_pair's_order": {"agree": 6, "disagree": 0}, "mean_difference": 2.3, "mean_absolute_difference_as_percent_of_the_mean_size": 0.4, "mean_absolute_difference_in_changes_between_members_as_percent_of_their_mean_size": 6.3}, "HSE06 against r²SCAN+rVV10": {"on_each_member's_sign": {"agree": 4, "disagree": 0}, "on_each_pair's_order": {"agree": 6, "disagree": 0}, "mean_difference": -13.7, "mean_absolute_difference_as_percent_of_the_mean_size": 2.1, "mean_absolute_difference_in_changes_between_members_as_percent_of_their_mean_size": 3.1}}}, {"quantity": "the barrier on the lowest free path found, in meV per formula unit", "methods_and_checks": ["DFT, from structures that the learned potential PET-MAD proposed. Each semilocal functional has its own relaxations, and any other method is a single point on those of r²SCAN+rVV10. A film is a bulk cell, strained from its own composition's stress-free wurtzite phase. A barrier is its top over the starting state, so it leaves out the larger climb from any lower structure on the way. On a free path the rows of atoms needn't reverse in step, so its barrier depends on the cell's size. The main method is r²SCAN+rVV10. The other methods have only the saddle that is highest in the main one. Barriers have no measured values. The nearest checks against measurements follow, for r²SCAN+rVV10. The steepest slope of a uniform reversal's energy against its polarisation, in stress-free cells, against alloy films' coercive fields: 4.0 times as large on 9 values (mark 50%). This missed our marks. In clamped AlScN it's 6 times. Films switch by nuclei and moving walls. That slope's relative changes, against those of coercive fields: the changes are 39% off; 12 of 14 go the right way. This met our marks."], "members": [{"member": "n = 0 (Ga48N48)", "r²SCAN+rVV10": 141.5, "r²SCAN": 133.8, "PBEsol": 132.8, "LDA": 142.3, "HSE06": 131.4}, {"member": "n = 4 (Ga44In4N48)", "r²SCAN+rVV10": 129.8, "r²SCAN": 121.9, "PBEsol": 121.6, "LDA": 130.6, "HSE06": 118.9}, {"member": "n = 8 (Ga40In8N48)", "r²SCAN+rVV10": 128.9, "r²SCAN": 121.5, "PBEsol": 120.1, "LDA": 129.1, "HSE06": 119.2}, {"member": "n = 16 (Ga32In16N48)", "r²SCAN+rVV10": 120.2, "r²SCAN": 110.2, "PBEsol": 111.2, "LDA": 120.7, "HSE06": 106.2}], "agreement": {"margin": 2.0, "all methods": {"on_each_member's_sign": {"agree": 4, "disagree": 0}, "on_each_pair's_order": {"agree": 5, "disagree": 0, "too_close_to_tell": 1}}, "r²SCAN against r²SCAN+rVV10": {"on_each_member's_sign": {"agree": 4, "disagree": 0}, "on_each_pair's_order": {"agree": 5, "disagree": 0, "too_close_to_tell": 1}, "mean_difference": -8.25, "mean_absolute_difference_as_percent_of_the_mean_size": 6.3, "mean_absolute_difference_in_changes_between_members_as_percent_of_their_mean_size": 12.3}, "PBEsol against r²SCAN+rVV10": {"on_each_member's_sign": {"agree": 4, "disagree": 0}, "on_each_pair's_order": {"agree": 5, "disagree": 0, "too_close_to_tell": 1}, "mean_difference": -8.68, "mean_absolute_difference_as_percent_of_the_mean_size": 6.7, "mean_absolute_difference_in_changes_between_members_as_percent_of_their_mean_size": 3.9}, "LDA against r²SCAN+rVV10": {"on_each_member's_sign": {"agree": 4, "disagree": 0}, "on_each_pair's_order": {"agree": 5, "disagree": 0, "too_close_to_tell": 1}, "mean_difference": 0.575, "mean_absolute_difference_as_percent_of_the_mean_size": 0.4, "mean_absolute_difference_in_changes_between_members_as_percent_of_their_mean_size": 3.2}, "HSE06 against r²SCAN+rVV10": {"on_each_member's_sign": {"agree": 4, "disagree": 0}, "on_each_pair's_order": {"agree": 5, "disagree": 0, "too_close_to_tell": 1}, "mean_difference": -11.2, "mean_absolute_difference_as_percent_of_the_mean_size": 8.6, "mean_absolute_difference_in_changes_between_members_as_percent_of_their_mean_size": 21.1}}}, {"quantity": "the polarisation that reverses by the layered hexagonal structure, in μC/cm²", "methods_and_checks": ["DFT, from structures that the learned potential PET-MAD proposed. Each semilocal functional has its own relaxations, and any other method is a single point on those of r²SCAN+rVV10. A film is a bulk cell, strained from its own composition's stress-free wurtzite phase. The nearest checks against measurements follow, for r²SCAN+rVV10. The polarisation, against the remanent one of AlScN, AlBN, AlYN, AlGdN, GaScN and ZnMgO films: 7% off on 15 values (mark 10%); the changes are 37% off; 6 of 6 go the right way. This met our marks."], "members": [{"member": "n = 0 (Ga48N48)", "r²SCAN+rVV10": 142.6, "r²SCAN": 142.0, "PBEsol": 141.9, "LDA": 145.2}, {"member": "n = 4 (Ga44In4N48)", "r²SCAN+rVV10": 139.9, "r²SCAN": 139.0, "PBEsol": 139.5, "LDA": 142.6}, {"member": "n = 8 (Ga40In8N48)", "r²SCAN+rVV10": 137.4, "r²SCAN": 136.4, "PBEsol": 137.0, "LDA": 140.1}, {"member": "n = 16 (Ga32In16N48)", "r²SCAN+rVV10": 132.6, "r²SCAN": 131.7, "PBEsol": 132.4, "LDA": 135.3}], "agreement": {"margin": 0.3, "all methods": {"on_each_member's_sign": {"agree": 4, "disagree": 0}, "on_each_pair's_order": {"agree": 6, "disagree": 0}}, "r²SCAN against r²SCAN+rVV10": {"on_each_member's_sign": {"agree": 4, "disagree": 0}, "on_each_pair's_order": {"agree": 6, "disagree": 0}, "mean_difference": -0.85, "mean_absolute_difference_as_percent_of_the_mean_size": 0.6, "mean_absolute_difference_in_changes_between_members_as_percent_of_their_mean_size": 3.7}, "PBEsol against r²SCAN+rVV10": {"on_each_member's_sign": {"agree": 4, "disagree": 0}, "on_each_pair's_order": {"agree": 6, "disagree": 0}, "mean_difference": -0.425, "mean_absolute_difference_as_percent_of_the_mean_size": 0.3, "mean_absolute_difference_in_changes_between_members_as_percent_of_their_mean_size": 4.6}, "LDA against r²SCAN+rVV10": {"on_each_member's_sign": {"agree": 4, "disagree": 0}, "on_each_pair's_order": {"agree": 6, "disagree": 0}, "mean_difference": 2.67, "mean_absolute_difference_as_percent_of_the_mean_size": 1.9, "mean_absolute_difference_in_changes_between_members_as_percent_of_their_mean_size": 0.9}}}]}